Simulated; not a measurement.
{"formula": "AgSbO3", "space_group": "Fd-3m", "property": "Seebeck coefficient against doping and temperature", "of": {"carriers": "holes"}, "method": {"name": "Boltzmann equation at a constant relaxation time, on r²SCAN's bands with spin–orbit coupling", "program": "The DFT code and BoltzTraP2 26.3.1", "known_error": "In our tests on 18 doped crystals with gaps under 1 eV in r²SCAN, it missed 76 measured coefficients by 24 μV/K in the median, and nine in ten by under 100."}, "notes": ["BoltzTraP2 interpolated the bands from 27 k-points that symmetry leaves distinct, and misses further points near the edges by about 3 meV.", "Each mass is that of one parabolic band with as many holes and the same conductivity or Seebeck coefficient. Those are of the holes alone, and count the undoped crystal's own among them.", "While one sign of carrier conducts, the coefficient depends on how the relaxation time changes with energy, and not on its length. The second set of values has scattering in proportion to the density of states, which in doped crystals missed measurements by more, nearly always falling short, and sometimes had the wrong sign.", "Doping only moves the Fermi level in the static crystal's bands, which is crude at 10²¹ per cm³. Phonon drag and polarons are left out, and whether the crystal can be so doped or so heated isn't calculated.", "The remaining notes are on the crystal's structure and ground state.", "r²SCAN puts Cu's and Ag's filled d levels too high, so such a compound's gap is typically 0.8 to 1.5 eV too narrow, and can close.", "With spin–orbit coupling a gap in r²SCAN is usually too narrow, so it needn't be nearer the real one than the gap without."], "caution": "Some of these results are doubtful; see the notes after them.", "values": {"net_doping_per_cm3": [1e+18, 1e+19, 1e+20, 1e+21], "seebeck_coefficient_microvolt_per_K": {"300 K": [743, 545, 353, 196], "600 K": [758, 658, 461, 268], "900 K": [-404, 223, 495, 305]}, "seebeck_coefficient_with_scattering_by_density_of_states_microvolt_per_K": {"300 K": [615, 417, 225, 68], "600 K": [-726, 430, 365, 185], "900 K": [-426, -559, -150, 250]}, "conductivity_over_relaxation_time_1e18_per_ohm_m_s": {"300 K": [0.005, 0.05, 0.49, 4.2], "600 K": [0.0035, 0.033, 0.33, 3.2], "900 K": [0.088, 0.043, 0.27, 2.6]}, "undoped_seebeck_coefficient_microvolt_per_K": {"600 K": -623, "900 K": -410}, "undoped_seebeck_coefficient_with_scattering_by_density_of_states_microvolt_per_K": {"600 K": -629, "900 K": -393}, "undoped_conductivity_over_relaxation_time_1e18_per_ohm_m_s": {"600 K": 0.0046, "900 K": 0.13}, "undoped_carriers_of_each_sign_per_cm3": {"600 K": 4.3e+16, "900 K": 1.2e+18}, "fermi_level_below_the_valence_band_top_eV": {"300 K": [-0.15, -0.09, -0.03, 0.04], "600 K": [-0.38, -0.26, -0.14, -0.02], "900 K": [-0.58, -0.45, -0.27, -0.09]}, "conductivity_mass_in_electron_masses": {"300 K": [5.7, 5.7, 5.8, 6.7], "600 K": [8.5, 8.5, 8.5, 8.9], "900 K": [10, 10, 11, 11]}, "seebeck_mass_in_electron_masses": {"300 K": [6.9, 6.9, 7.2, 9.3], "600 K": [8.3, 8.4, 8.4, 8.4], "900 K": [7.7, 7.7, 7.7, 7.6]}, "highest_power_factor_over_relaxation_time_1e10_W_per_m_K2_s": {"300 K": 16, "600 K": 23, "900 K": 24}, "doping_at_that_power_factor_per_cm3": {"300 K": 1e+21, "600 K": 1e+21, "900 K": 1e+21}, "seebeck_coefficient_at_that_power_factor_microvolt_per_K": {"300 K": 196, "600 K": 268, "900 K": 305}, "gap_of_these_bands_eV": 0.82}, "structure": {"origin_choice": 2, "cell": {"a": 10.285}, "sites": [["Ag", "16c", 0, 0, 0], ["Sb", "16d", 0.5, 0.5, 0.5], ["O", "48f", 0.4257, 0.125, 0.125]], "relaxed_in": "r²SCAN", "starting_structure": "a measured one from the Crystallography Open Database"}, "ground_state": {"method": "r²SCAN", "program": "dft", "energy_above_hull_meV_per_atom": 0, "magnetic_order": "none"}, "notes_on_the_results": {"notes": ["The undoped crystal's own electrons and holes change the coefficient by 10 μV/K or more up to 10¹⁸ per cm³ at 600 K and up to 10¹⁹ at 900 K, and the second set's often at heavier doping and lower temperature too. Those values, of which some even have their sign reversed, hang on the gap, and on giving electrons and holes the same relaxation time. r²SCAN usually makes a gap too narrow. HSE06 gives these bands a gap of 2.00 eV.", "The holes are so heavy that they may hop rather than move in bands, which the calculation assumes.", "The bands have a gap of 0.82 eV, against a gap of 0.95 eV without spin–orbit coupling.", "Within 0.3 eV of their top, the valence bands have maxima at Γ (one valley), at Γ (one valley, shared by 2 bands, 0.07 eV lower), at Γ (one valley, 0.11 eV lower) and at Γ (one valley, shared by 2 bands, 0.28 eV lower).", "The undoped values hang on the gap, and the coefficient above all on the assumption that electrons and holes have the same relaxation time. At 600 K they hold only for a perfect crystal, since a real one's defects can outnumber so few carriers. At 600 K the coefficient can be tens of μV/K off, since the sums count no state over 18 kT from the Fermi level. At 300 K the gap is too wide for the sums to give them.", "The highest power factor is sought among the dopings of 10¹⁷ to 10²¹ per cm³ that give the coefficient the carriers' own sign, and leave the Fermi level within 0.5 eV of the gap. At 300, 600 and 900 K it is still rising at one of those limits."]}, "run_times": {"this_property": ["r²SCAN+SOC single point with band energies, 3 runs (20 atoms, 4×4×4 k-mesh): from 18 s (bands at 10 k-points) to 21 s (bands at 31 k-points) on 16 vCPUs (AMD EPYC), summing to 58 s.", "BoltzTraP2, band interpolation and Boltzmann transport (20 atoms, 12 bands, 27 irreducible k-points): 6 s on 4 vCPUs (Intel Xeon).", "BoltzTraP2, band interpolation and search for valleys (20 atoms, 12 bands, 27 irreducible k-points): 3 s on 4 vCPUs (Intel Xeon).", "Together these used 16 vCPU-minutes."]}}